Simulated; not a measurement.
{"formula": "C10H16O5", "space_group": "P2_1", "property": "spin–orbit splittings at the band edges", "method": {"name": "r²SCAN with spin–orbit coupling", "program": "dft", "known_error": "In our tests on 11 semiconductors with no atom heavier than tellurium, r²SCAN's split-off energies were typically 5% under the measured ones (in Carrier and Wei, arXiv:cond-mat/0403409), while its gaps are usually too narrow, and its spin splittings have had only one test against measurement (Sakano et al., arXiv:1205.3005)."}, "notes": ["The bands, and so the gap, were made self-consistent with spin–orbit coupling, with no atom moved.", "Coordinates of k are in the reciprocal axes of the conventional cell.", "The remaining notes are on the crystal's structure and ground state.", "In a crystal of molecules, the gap in r²SCAN+rVV10 was typically 35 to 45% narrower than by G₀W₀ in our tests."], "structure": {"cell": {"a": 7.519, "b": 5.65, "c": 11.536, "beta": 90.19}, "sites": [["C", "2a", 0.0523, 0, 0.3963], ["C", "2a", 0.0918, 0.8449, 0.1902], ["C", "2a", 0.1332, 0.8129, 0.3194], ["C", "2a", 0.148, 0.634, 0.1144], ["C", "2a", 0.3436, 0.5869, 0.1152], ["C", "2a", 0.3376, 0.8967, 0.6902], ["C", "2a", 0.3881, 0.8603, 0.8181], ["C", "2a", 0.4079, 0.6414, 0.3798], ["C", "2a", 0.3954, 0.1375, 0.6418], ["C", "2a", 0.4168, 0.3978, 0.1647], ["H", "2a", 0.0921, 0.4982, 0.6099], ["H", "2a", 0.0887, 0.9639, 0.4862], ["H", "2a", 0.0917, 0.6366, 0.3478], ["H", "2a", 0.0763, 0.4761, 0.1448], ["H", "2a", 0.1024, 0.1756, 0.3736], ["H", "2a", 0.1006, 0.5578, 0.9475], ["H", "2a", 0.158, 0.2421, 0.8432], ["H", "2a", 0.1622, 1.0026, 0.1589], ["H", "2a", 0.1931, 0.8789, 0.6834], ["H", "2a", 0.2094, 0.9153, 0.9377], ["H", "2a", 0.3333, 0.2668, 0.2071], ["H", "2a", 0.3312, 0.1687, 0.5582], ["H", "2a", 0.354, 0.6774, 0.8409], ["H", "2a", 0.3582, 0.2826, 0.6992], ["H", "2a", 0.3962, 0.7555, 0.6378], ["H", "2a", 0.4279, 0.7214, 0.076], ["O", "2a", 0.0928, 0.3904, 0.8252], ["O", "2a", 0.0873, 0.6944, 0.0004], ["O", "2a", 0.2861, 0.0166, 0.8894], ["O", "2a", 0.3302, 0.4912, 0.435], ["O", "2a", 0.3255, 0.8265, 0.3296]], "relaxed_in": "r²SCAN+rVV10", "starting_structure": "a measured one from the Crystallography Open Database"}, "values": {"r²SCAN_gap_without_the_coupling_eV": 4.81, "r²SCAN_gap_with_the_coupling_eV": 4.81, "valence_top_at": "near k = (0.04, 0, 0.08)", "conduction_bottom_at": "near k = (0.13, 0, −0.33)", "valence_spin_splitting_meV": 0, "valence_spin_splitting_coefficient_α_eV_Å": "under 0.05", "conduction_spin_splitting_meV": 0}, "ground_state": {"method": "r²SCAN+rVV10", "program": "dft", "energy_above_hull_meV_per_atom": 178, "magnetic_order": "none"}, "notes_on_the_results": {"notes": ["Without the coupling, neither edge is a threefold level that lies clear of the other bands, so no split-off energy is given.", "Spins at the valence edge: the band's two branches lie within 1 meV of each other. Near Γ they have no splitting that is linear in k, or one with a coefficient under 0.05 eV Å.", "Spins at the conduction edge: the band's two branches lie within 1 meV of each other. The edge lies 0.139 Å⁻¹ from the zone-boundary point k = (0, 0, 0.5), where time reversal makes them meet, and 5.7 meV lower than the band there. That is more than the splitting, so the edge has been moved by something else, and no linear coefficient describes it.", "The remaining notes are on the crystal's structure and ground state.", "Its volume ends 6% smaller than in the measured structure from which it began. The calculation leaves out thermal and zero-point expansion."]}, "run_times": {"this_property": ["r²SCAN single point, 2 runs (62 atoms): 10 s (16 k-points) and 26 s (80 k-points) on 16 vCPUs (Intel Xeon).", "r²SCAN single point with band energies, 3 runs (62 atoms, 16 k-points): from 17 s (bands at 72 k-points) to 25 s (bands at 44 k-points) on 16 vCPUs, summing to 61 s.", "r²SCAN+SOC single point with band energies (62 atoms, 16 k-points, with a search for the band edges over many further k-points): 3.1 min on 16 vCPUs (Intel Xeon).", "Together these used 75 vCPU-minutes."]}}